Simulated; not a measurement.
{"formula": "MgCoCl4·8H2O", "space_group": "P-1", "property": "magnetic ground state among collinear orders", "method": {"name": "r²SCAN+U+rVV10 (U = 2.3 eV on Co)", "program": "dft", "known_error": "On oxides and halides with a U in our tests, it told rightly whether a magnet has a net moment or is an antiferromagnet in 158 of 184, missed measured ordered moments by 0.3 μB on average, and gave an order to 10 of 11 that really have none. Its competing phases and elements may have used any of our builds. Put on one zero, their energies agreed within 0.13 meV per atom in nine of ten, but about one magnetic run in fifty ended in another state."}, "notes": ["The moments are spins alone, and a site's is that within a sphere whose radius is about 0.4 of its atom's shortest bond.", "A label such as Cl2 counts that element's sites, in the structure's order.", "In our tests on oxides, the gap in r²SCAN with a U missed measured ones by 0.5 eV on average, and was about as often too wide as too narrow."], "caution": "Some of these results are doubtful; see the notes after them.", "structure": {"cell": {"a": 5.975, "b": 6.265, "c": 8.345, "alpha": 80.91, "beta": 89.91, "gamma": 82.74}, "sites": [["Mg", "1a", 0, 0, 0], ["Co", "1h", 0.5, 0.5, 0.5], ["O", "2i", 0.0989, 0.6793, 0.0967], ["O", "2i", 0.1719, 0.9416, 0.7947], ["O", "2i", 0.2425, 0.7442, 0.4354], ["O", "2i", 0.2904, 0.0951, 0.0883], ["H", "2i", 0.0145, 0.4037, 0.8494], ["H", "2i", 0.0946, 0.7311, 0.4839], ["H", "2i", 0.2233, 0.0437, 0.707], ["H", "2i", 0.2385, 0.6375, 0.1598], ["H", "2i", 0.2463, 0.7958, 0.7855], ["H", "2i", 0.2829, 0.1612, 0.1866], ["H", "2i", 0.2684, 0.8955, 0.4331], ["H", "2i", 0.3708, 0.1869, 0.0093], ["Cl", "2i", 0.2482, 0.2373, 0.4401], ["Cl", "2i", 0.378, 0.459, 0.7834]], "relaxed_in": "r²SCAN+U+rVV10 (U = 2.3 eV on Co)", "starting_structure": "a calculated one from the Materials Project"}, "values": {"magnetic_order": "antiferromagnetic", "kind_of_order_is_decided_in_this_method": true, "net_moment_μB_per_formula_unit": 0.0, "site_moments_μB": {"Co": [2.58, -2.58], "Cl2": [0.03, -0.03]}, "list_of_orders": [{"order": "the ground state's order (spins opposed in all of the Co–Co pairs at 5.98 Å, all at 6.26 Å and all at 8.34 Å)", "energy_meV_per_magnetic_atom": -1.2}, {"order": "spins opposed in all of the Co–Co pairs at 5.98 Å, all at 6.26 Å and none at 8.34 Å", "energy_meV_per_magnetic_atom": -1.1}, {"order": "spins opposed in none of the Co–Co pairs at 5.98 Å, all at 6.26 Å and all at 8.34 Å", "energy_meV_per_magnetic_atom": -1.0}, {"order": "spins opposed in none of the Co–Co pairs at 5.98 Å, all at 6.26 Å and none at 8.34 Å", "energy_meV_per_magnetic_atom": -1.0}, {"order": "parallel spins", "energy_meV_per_magnetic_atom": 0}]}, "ground_state": {"method": "r²SCAN+U+rVV10", "program": "dft", "energy_above_hull_meV_per_atom": 0}, "notes_on_the_results": {"notes": ["By their coarse meshes of k-points, the list's energies can be several meV off.", "Spins are opposed in all of the Co–Co pairs at 5.98 Å and in all at 6.26 Å. The spins form alternating (111) layers, 4.2 Å apart.", "This is the lowest state found from nine collinear starts. The list's distances and energies, per Co, are from rougher runs with fewer k-points, on the structure relaxed from parallel spins. With the full k-points, and relaxed only where that promised a gain, this state lies 1.2 meV per Co below parallel spins. Relaxing this order promised next to no gain, so its structure is the one to which the parallel start relaxed. The list leaves out further states, from −0.2 up.", "The electrons with a U may settle in several states, and this is the lowest that a search found in this cell."]}}